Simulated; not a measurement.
{"formula": "VMnRu4Si2", "space_group": "R-3m", "property": "electric field gradients and quadrupole couplings", "method": {"name": "r²SCAN", "program": "dft", "known_error": "In our tests on 74 crystals, none a known magnet or with a U, 83 quadrupole couplings lay typically 10% from the measured ones, but small ones can be far off, and in four salts with nearly degenerate d orbitals Fe's Mössbauer splittings were mostly 1.6 to 3 times too large."}, "notes": ["The gradients are for atoms at rest. Vzz is the tensor's principal value of largest size. A coupling is the size of eQVzz/h, for the isotope's tabulated quadrupole moment Q (Stone, IAEA, INDC(NDS)-0833, 2021). A site's number counts its element's sites in the structure's order.", "The gradients are those of the magnetic state, whose order, uneven filling of the orbitals or slight distortion can give a site a gradient or an asymmetry that the structure's symmetry forbids. Where it makes a site's atoms differ, the largest is given. An NQR line leaves out the hyperfine field of that order, which would split it.", "The remaining notes are on the crystal's structure and ground state.", "r²SCAN can give a metal moments that are too large, or that the real one lacks, and can choose the wrong order."], "caution": "Some of these results are doubtful; see the notes after them.", "structure": {"cell": {"a": 4.169, "c": 20.447}, "sites": [["V", "3a", 0, 0, 0], ["Mn", "3b", 0, 0, 0.5], ["Ru", "6c", 0, 0, 0.1222], ["Ru", "6c", 0, 0, 0.3729], ["Si", "6c", 0, 0, 0.2483]], "relaxed_in": "r²SCAN", "starting_structure": "a guess, made by putting other elements into another crystal's structure, and relaxing or resizing it with learned potentials"}, "values": {"sites": {"V": {"Vzz_1e21_V_per_m2": -0.07, "asymmetry": 0.0, "Vzz_axis": "along c (towards a neighbouring Ru)", "isotope": "51V", "quadrupole_coupling_size_MHz": 0.094, "highest_NQR_line_MHz": 0.02}, "Mn": {"Vzz_1e21_V_per_m2": 0.07, "asymmetry": 0.0, "isotope": "55Mn", "quadrupole_coupling_size_MHz": 0.591, "highest_NQR_line_MHz": 0.177}, "Ru1": {"Vzz_1e21_V_per_m2": 3.63, "asymmetry": 0.0, "isotope": "101Ru", "quadrupole_coupling_size_MHz": 40.3, "highest_NQR_line_MHz": 12.1}, "Ru2": {"Vzz_1e21_V_per_m2": -2.62, "asymmetry": 0.0, "isotope": "101Ru", "quadrupole_coupling_size_MHz": 29.1, "highest_NQR_line_MHz": 8.73}, "Si": {"Vzz_1e21_V_per_m2": 0.17, "asymmetry": 0.0}}}, "ground_state": {"method": "r²SCAN", "program": "dft", "energy_above_hull_meV_per_atom": 0, "magnetic_order": "ferromagnetic"}, "notes_on_the_results": {"notes": ["By Löwdin's projections, V's d orbitals hold 3.74 electrons, and dxy + dx²−y² − (dxz + dyz)/2 − dz² is 0.00, with z along the axis of Vzz. These counts move charge from anions to cations, so they compare only between sites with like neighbours, and to about 0.03 electron. A positive imbalance makes Vzz more positive, but uneven p orbitals, which aren't counted, often outweigh it.", "At Mn, Ru1, Ru2 and Si, a coarser mesh of k-points may change the gradient by up to a quarter, or by 0.04 × 10²¹ V/m² where it is small."]}, "run_times": {"this_property": ["r²SCAN single point with electric field gradients, 2 runs (8 atoms, spin-polarised): 28 s (2,048 k-points) and 57 s (4,000 k-points) on 16 vCPUs (AMD EPYC).", "r²SCAN single point (8 atoms, 1,600 k-points, spin-polarised): 30 s on 16 vCPUs (AMD EPYC).", "Together these used 31 vCPU-minutes."]}}